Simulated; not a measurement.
{"material": "amorphous SiO₂/largely crystalline HfO₂ with an oxide layer of 50% Dy and 50% Y", "family": "dipole layers between amorphous silica and largely crystalline hafnia", "design": {"dopant": "Dy", "codopant": "Y", "share": 50}, "added_cations_1e14_per_cm2": {"Dy": 3.63, "Y": 3.63}, "method": "Learned potentials made this structure. NEP89 quenched the two films, and PET-MAD relaxed them, and then, with every mass set to 25 u, melted the middle of the stack at 5000 K, held it at 3200 K for 4.5 ps, cooled it to 1400 K in 9 ps and then to 100 K, and relaxed it. r²SCAN in our DFT code at 500 eV (PAW, Γ point, dipole correction) then relaxed it for up to 12 steps, towards 0.12 eV/Å. Atoms tagged 0 stayed where the potentials put them, and those tagged 2 moved as one body. The undoped stacks' and crystalline oxides' values were calculated beforehand in our DFT code, with the same PAW files. A threshold shift is the vacuum step of a blank, which is the same stack with a layer of HfO₂, less this stack's. The learned potential is poor for open 4f shells, so it melted Y in place of Dy, and only the DFT relaxation tells the two apart. There Dy is trivalent, with its 4f electrons held in the core, so their levels are left out of the gap.", "check_against_measurements": "This method missed its check: for six elements, differences between mean shifts were 0.32 V off, where 0.25 was allowed and predicting no change gives 0.44. That supports a large change's direction, and not its size. The other quantities are unchecked. Measured with Dy alone, in other stacks: about −0.25 V from a 1 nm cap, of which an unknown share reached the interface (Van Elshocht et al., Journal of Vacuum Science and Technology B 27, 209, 2009). Measured with Y alone, in other stacks: −0.14 V for 0.1 nm of its oxide, and −0.22 V for 0.7 nm (Zheng et al., IEEE Transactions on Electron Devices, 2022).", "limits": "There is no silicon channel, gate metal or fixed charge, and the layer was put at the interface by hand. The potentials have no explicit long-range electrostatics. PET-MAD's energies favour large dipoles more than r²SCAN's do, so it probably exaggerates differences between layers. The slab's free faces can set its gap. The melt's height is fixed by an assumed volume for each oxide, which the added thickness mostly repeats.", "note": "This is one small glass. Its step scatters from glass to glass by 0.6 to 1.2 V, depending on the layer, so only the mean of many is a prediction. A state's shares are as our DFT code divides it among the atoms, and another division would give other shares.", "caution": "Some of these results are doubtful; see the notes after them.", "zero_of_the_shifts": "The blank only adds HfO₂ to HfO₂, which should shift nothing, yet its vacuum step lies 0.26 ± 0.05 V from that of the stack with no layer, for an unknown cause. So the zero of these shifts is unsure by about that much, and those from the blank were mostly more negative than the measured ones.", "threshold_shift_of_all_cells_V": {"mean": -0.301, "standard_error": 0.07, "cells": 128, "mean_from_the_stack_with_no_layer": -0.036}, "r2SCAN": {"vacuum_step_hafnia_less_silica_eV": -2.71, "slab_gap_eV": 3.045, "highest_filled_state_shares": {"O": 0.94, "Si": 0.05, "Hf": 0.01, "Y": 0.01, "Dy": 0.0}, "lowest_empty_state_shares": {"O": 0.39, "Si": 0.0, "Hf": 0.58, "Y": 0.03, "Dy": 0.01}, "threshold_shift_V": 0.933, "largest_force_left_eV_per_angstrom": 0.094, "dopants": {"Dy": {"effective_coordination_number": 5.46, "oxygen_bond_angstrom": 2.259, "share_of_its_oxygens_on_Si": 0.38, "share_of_its_oxygens_on_Hf": 0.71}, "Y": {"effective_coordination_number": 5.01, "oxygen_bond_angstrom": 2.256, "share_of_its_oxygens_on_Si": 0.57, "share_of_its_oxygens_on_Hf": 0.62}}, "Si_O_Si_bridges": 39, "oxygens_on_one_Si": 18, "O_O_bonds": 0}, "structure_from_the_learned_potentials": {"cell_angstrom": [10.5, 10.5, 30.0], "elements": "O O Si O Si Si Si O O O O Si O O O O O O O Si O Si O Si O Si Si O O Si O Si O O O O O Si O O Si O Si Si O O Si O O O O Si Si O O O Si O Si O O O O O O O O Si O Si Si O O O O O Hf O O Hf Hf Hf O O Hf O O O O O Hf O O Hf Hf Hf Hf O O O O O Hf O Hf O O O Hf O O O O O O O Hf Hf Hf Hf Hf O Hf Hf O O O O O O Hf O O Hf O O O Hf O O Hf O O O O O O O O Y Dy Y O O Y O O Dy O Y Dy O Dy O", "tags": "10101110010010010110101010010010010000111011101000000100111001110110001011212111111121122221121212111121122121122222111111212111111121111221111111111111111111111111", "positions_angstrom": [[3.67, 1.304, 10.143], [4.858, 1.587, 7.834], [4.975, 6.915, 9.748], [4.294, 5.002, 6.913], [0.367, 1.794, 11.353], [8.827, 0.054, 11.513], [9.274, 7.774, 11.718], [9.667, 4.363, 6.317], [8.791, 8.791, 8.46], [1.442, 2.272, 12.522], [9.619, 6.216, 7.98], [8.195, 3.984, 6.938], [4.27, 6.108, 10.959], [8.882, 0.385, 5.366], [7.023, 5.058, 6.582], [10.165, 2.846, 10.335], [2.601, 3.229, 6.101], [9.623, 9.297, 12.115], [4.939, 6.445, 13.556], [2.325, 1.642, 6.202], [5.61, 4.274, 12.065], [7.65, 1.052, 6.211], [9.032, 0.393, 9.975], [9.894, 7.629, 8.717], [5.539, 9.146, 13.056], [5.708, 5.776, 7.169], [1.197, 8.036, 6.441], [1.824, 1.995, 15.303], [0.794, 8.129, 8.038], [0.125, 5.529, 6.886], [5.597, 8.288, 10.453], [8.999, 10.402, 8.466], [2.305, 1.253, 7.805], [3.201, 4.573, 13.028], [0.942, 1.291, 5.459], [7.701, 0.554, 7.763], [5.988, 5.991, 8.757], [3.509, 1.893, 8.712], [3.191, 9.234, 15.364], [8.078, 4.87, 13.493], [4.493, 5.383, 12.437], [0.524, 9.231, 5.588], [6.451, 8.758, 11.742], [6.364, 2.872, 12.133], [8.968, 4.989, 10.996], [8.339, 3.732, 8.534], [7.729, 6.877, 16.444], [3.242, 3.494, 8.721], [4.696, 9.592, 7.278], [5.389, 7.23, 6.508], [7.774, 2.646, 6.159], [4.857, 0.524, 6.576], [4.173, 8.086, 7.185], [0.188, 4.466, 13.068], [3.883, 7.493, 8.679], [3.593, 0.827, 5.593], [8.713, 3.619, 10.149], [1.76, 7.169, 14.662], [9.334, 5.204, 12.603], [1.544, 5.079, 7.546], [6.196, 0.616, 5.678], [1.147, 0.53, 10.836], [0.694, 8.738, 16.342], [9.976, 7.474, 10.302], [0.556, 6.672, 5.82], [5.435, 1.55, 12.029], [9.821, 6.756, 12.792], [10.387, 0.167, 5.946], [2.803, 8.039, 6.325], [2.924, 4.26, 7.316], [1.688, 8.746, 14.957], [10.269, 0.291, 7.556], [5.059, 2.768, 21.318], [8.51, 1.086, 21.822], [6.105, 4.483, 22.811], [3.289, 1.019, 20.051], [1.83, 6.229, 23.787], [5.064, 6.224, 21.169], [9.512, 1.303, 12.317], [0.679, 9.931, 18.014], [5.92, 2.438, 18.296], [6.094, 0.634, 13.822], [5.187, 4.356, 18.634], [8.572, 7.834, 21.787], [9.515, 0.981, 23.565], [7.506, 2.614, 19.879], [9.06, 9.917, 18.398], [6.103, 0.982, 22.818], [8.301, 2.73, 23.912], [3.16, 7.981, 23.749], [6.993, 6.235, 22.192], [5.791, 0.461, 18.6], [1.539, 4.434, 15.957], [1.83, 9.726, 23.791], [4.033, 8.022, 21.929], [6.994, 2.732, 22.193], [1.632, 2.27, 20.112], [8.299, 6.225, 23.908], [7.565, 6.145, 20.138], [3.257, 8.038, 19.969], [7.235, 2.215, 16.936], [7.85, 9.697, 20.384], [9.517, 4.481, 23.552], [9.449, 4.072, 17.757], [0.274, 2.898, 16.747], [3.156, 0.979, 23.738], [0.078, 2.723, 22.849], [2.156, 6.214, 17.98], [6.993, 9.733, 22.196], [8.481, 4.384, 21.801], [10.249, 5.982, 19.906], [8.299, 9.727, 23.918], [0.078, 6.228, 22.852], [0.077, 9.727, 22.861], [6.103, 7.983, 22.819], [0.79, 4.476, 24.625], [4.01, 4.482, 21.802], [4.09, 0.956, 21.934], [3.46, 0.847, 15.869], [1.746, 6.564, 19.86], [1.715, 3.714, 13.933], [8.019, 7.429, 17.996], [9.515, 7.981, 23.561], [8.958, 7.988, 19.701], [3.158, 4.483, 23.737], [0.44, 8.26, 19.282], [10.138, 2.854, 20.142], [2.776, 9.729, 22.042], [1.724, 2.716, 18.214], [2.578, 6.346, 21.882], [4.198, 9.731, 19.02], [5.118, 9.712, 21.11], [0.79, 0.981, 24.634], [9.009, 4.433, 19.71], [10.409, 0.922, 16.858], [7.644, 7.675, 11.772], [2.658, 4.508, 20.065], [1.829, 2.728, 23.785], [0.789, 7.975, 24.633], [0.469, 0.577, 19.804], [8.943, 0.978, 19.849], [5.19, 8.361, 17.966], [7.932, 0.212, 14.776], [2.592, 2.686, 21.926], [5.425, 10.444, 15.677], [7.519, 2.838, 10.959], [1.138, 9.861, 13.956], [6.542, 5.764, 16.625], [7.25, 10.242, 11.759], [5.02, 8.011, 14.962], [3.172, 4.225, 17.766], [7.809, 3.932, 15.342], [4.285, 2.353, 17.007], [6.868, 2.558, 13.711], [3.058, 0.745, 11.988], [9.717, 2.876, 15.075], [9.016, 6.134, 15.866], [5.858, 6.431, 18.76], [7.139, 8.167, 15.68], [7.225, 10.15, 16.831], [10.033, 0.733, 14.527], [4.026, 1.136, 14.006], [0.626, 6.422, 16.301], [2.697, 10.289, 17.744]]}, "structure_after_r2SCAN": {"cell_angstrom": [10.5, 10.5, 30.0], "elements": "O O Si O Si Si Si O O O O Si O O O O O O O Si O Si O Si O Si Si O O Si O Si O O O O O Si O O Si O Si Si O O Si O O O O Si Si O O O Si O Si O O O O O O O O Si O Si Si O O O O O Hf O O Hf Hf Hf O O Hf O O O O O Hf O O Hf Hf Hf Hf O O O O O Hf O Hf O O O Hf O O O O O O O Hf Hf Hf Hf Hf O Hf Hf O O O O O O Hf O O Hf O O O Hf O O Hf O O O O O O O O Y Dy Y O O Y O O Dy O Y Dy O Dy O", "tags": "10101110010010010110101010010010010000111011101000000100111001110110001011212111111121122221121212111121122121122222111111212111111121111221111111111111111111111111", "positions_angstrom": [[3.619, 1.282, 10.145], [4.858, 1.587, 7.834], [4.976, 6.879, 9.721], [4.294, 5.002, 6.913], [0.433, 1.604, 11.126], [8.861, -0.026, 11.498], [9.338, 7.703, 11.731], [9.667, 4.363, 6.317], [8.791, 8.791, 8.46], [1.526, 2.036, 12.29], [9.619, 6.216, 7.98], [8.195, 3.984, 6.938], [4.302, 6.096, 10.966], [8.882, 0.385, 5.366], [7.023, 5.058, 6.582], [10.306, 2.71, 10.129], [2.601, 3.229, 6.101], [9.625, 9.234, 12.199], [5.102, 6.248, 13.544], [2.325, 1.642, 6.202], [5.825, 4.279, 11.868], [7.65, 1.052, 6.211], [9.042, 0.35, 9.976], [9.894, 7.629, 8.717], [5.584, 8.987, 12.94], [5.708, 5.776, 7.169], [1.197, 8.036, 6.441], [1.918, 1.603, 15.079], [0.794, 8.129, 8.038], [0.125, 5.529, 6.886], [5.679, 8.231, 10.36], [8.999, 10.402, 8.466], [2.305, 1.253, 7.805], [3.452, 4.316, 12.937], [0.942, 1.291, 5.459], [7.701, 0.554, 7.763], [5.988, 5.991, 8.757], [3.509, 1.893, 8.712], [3.41, 9.032, 15.066], [8.363, 4.666, 13.37], [4.65, 5.271, 12.364], [0.524, 9.231, 5.588], [6.517, 8.615, 11.668], [6.532, 2.86, 12.024], [9.314, 4.91, 10.916], [8.339, 3.732, 8.534], [7.99, 6.682, 16.153], [3.242, 3.494, 8.721], [4.696, 9.592, 7.278], [5.389, 7.23, 6.508], [7.774, 2.646, 6.159], [4.857, 0.524, 6.576], [4.173, 8.086, 7.185], [0.519, 4.466, 13.038], [3.883, 7.493, 8.679], [3.593, 0.827, 5.593], [8.893, 3.575, 10.074], [2.089, 6.972, 14.224], [9.621, 5.099, 12.528], [1.544, 5.079, 7.546], [6.196, 0.616, 5.678], [1.105, 0.263, 10.65], [0.872, 8.593, 15.799], [10.029, 7.498, 10.304], [0.556, 6.672, 5.82], [5.668, 1.521, 11.812], [9.946, 6.692, 12.78], [10.387, 0.167, 5.946], [2.803, 8.039, 6.325], [2.924, 4.26, 7.316], [1.975, 8.537, 14.5], [10.269, 0.291, 7.556], [5.268, 2.366, 20.903], [8.748, 0.692, 21.444], [6.318, 4.078, 22.43], [3.493, 0.628, 19.684], [2.043, 5.824, 23.407], [5.272, 5.832, 20.814], [9.618, 1.233, 12.199], [0.855, 9.582, 17.612], [6.067, 2.068, 18.077], [6.21, 0.53, 13.525], [5.43, 4.031, 18.286], [8.788, 7.44, 21.408], [9.728, 0.576, 23.185], [7.695, 2.227, 19.597], [9.271, 9.506, 18.068], [6.316, 0.578, 22.437], [8.514, 2.325, 23.531], [3.373, 7.576, 23.368], [7.206, 5.83, 21.812], [5.981, 0.06, 18.27], [1.768, 4.095, 15.702], [2.043, 9.322, 23.41], [4.253, 7.617, 21.557], [7.207, 2.327, 21.812], [1.829, 1.874, 19.744], [8.512, 5.82, 23.527], [7.752, 5.713, 19.786], [3.489, 7.646, 19.602], [7.421, 1.904, 16.747], [8.06, 9.321, 20.029], [9.73, 4.076, 23.172], [9.508, 3.733, 17.388], [0.431, 2.59, 16.475], [3.369, 0.574, 23.358], [0.292, 2.318, 22.468], [2.377, 5.913, 17.586], [7.207, 9.328, 21.815], [8.703, 3.987, 21.435], [10.47, 5.605, 19.531], [8.512, 9.322, 23.538], [0.291, 5.823, 22.471], [0.29, 9.322, 22.48], [6.316, 7.578, 22.439], [1.003, 4.071, 24.244], [4.222, 4.091, 21.416], [4.301, 0.548, 21.552], [3.66, 0.572, 15.578], [1.961, 6.204, 19.462], [1.952, 3.386, 13.705], [8.117, 7.119, 17.753], [9.728, 7.576, 23.18], [9.188, 7.652, 19.333], [3.371, 4.078, 23.356], [0.668, 7.887, 18.831], [10.334, 2.482, 19.713], [2.978, 9.326, 21.664], [1.942, 2.373, 17.878], [2.779, 5.954, 21.508], [4.382, 9.338, 18.619], [5.326, 9.304, 20.733], [1.003, 0.576, 24.254], [9.188, 4.098, 19.347], [10.427, 0.639, 16.63], [7.715, 7.543, 11.747], [2.893, 4.161, 19.675], [2.042, 2.323, 23.405], [1.002, 7.57, 24.252], [0.678, 0.186, 19.452], [9.169, 0.619, 19.472], [5.206, 7.937, 17.447], [8.132, 0.12, 14.403], [2.801, 2.3, 21.548], [5.635, 10.278, 15.415], [7.76, 2.822, 10.951], [1.529, 9.641, 13.429], [6.798, 5.558, 16.254], [7.292, 10.106, 11.675], [5.269, 7.829, 14.917], [3.382, 3.901, 17.416], [8.037, 3.688, 15.18], [4.474, 2.037, 16.754], [6.899, 2.512, 13.637], [2.994, 0.295, 11.8], [9.951, 2.589, 14.78], [9.337, 5.979, 15.689], [6.062, 6.094, 18.369], [7.472, 8.012, 15.413], [7.557, 10.074, 16.42], [10.323, 0.441, 14.227], [4.116, 0.957, 13.712], [0.964, 6.152, 15.804], [2.855, 9.956, 17.424]]}, "notes_on_the_results": {"known_limit": "Where our DFT code holds a lanthanide's 4f shell in the core, it uses pslibrary's PAW files with an added f projector. That projector was set by agreement with VASP, so a repeat in VASP isn't wholly independent. "}, "run_times": ["melt and quench of 2 cells with the learned potential PET-MAD, 64 runs (164 atoms): 2,441 to 5,552 s each on 4 vCPUs (AMD EPYC, Intel Xeon).", "r²SCAN relaxation in our DFT code, 128 runs (164 atoms): 108 to 2,228 s each on 16 vCPUs (AMD EPYC, Intel Xeon).", "HSE06 single point in our DFT code, 4 runs (164 atoms): 458 to 1,429 s each on 16 vCPUs (AMD EPYC, Intel Xeon)."]}